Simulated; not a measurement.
{"formula": "Zr8C3ON3", "space_group": "R-3m", "property": "optical response and colour of a metal", "method": {"name": "r²SCAN", "program": "dft", "known_error": "In our tests on 21 metals, its reflectance near 633 nm missed the measured one by 4 percentage points in the median, but by 19 to 28 in copper, TiN and AuAl₂, and in an earlier test by 38 in VN."}, "notes": ["The spectrum is that of independent particles, without local fields or spin–orbit coupling. The free electrons' damping isn't calculated, but taken as 0.1 eV. The transitions between bands are smeared by 0.1 eV, and their lifetimes, which would smooth peaks and dips, are left out.", "A reflectance is a flat surface's at normal incidence, and the colour is that of its mirror reflection in daylight. They and ε are means over polarisations. The film is free-standing and has that mean ε, and the sunlight is AM1.5G. The sphere is far smaller than the wavelength, and a value for a range is a mean over photon energy.", "The lowest plasmon is taken as the first energy at which ε₁ rises through zero with an ε₂ under 2, or under 5 if that zero is sharp. The strongest peak of energy loss can lie far higher. Over 8 eV ε₁ often grazes zero, so the plasmon can be many eV wide, and another zero could have counted. Its energy hasn't been tested against measurement."], "structure": {"cell": {"a": 6.571, "c": 16.005}, "sites": [["Zr", "6c", 0, 0, 0.2491], ["Zr", "18h", 0.166, 0.834, 0.5824], ["C", "9d", 0.5, 0, 0.5], ["O", "3b", 0, 0, 0.5], ["N", "9e", 0.5, 0, 0]], "relaxed_in": "r²SCAN", "starting_structure": "a calculated one from the Alexandria database"}, "values": {"unscreened_plasma_energy_of_free_electrons_eV": 4.22, "least_unscreened_plasma_energy_over_polarisations_eV": 3.73, "polarisation_of_plasmon_and_onset": "across c", "lowest_plasmon_eV": 16.3, "interband_onset_eV": null, "reflectance_percent": {"450 nm": 31, "550 nm": 53, "633 nm": 60, "650 nm": 60}, "permittivity_at_633_nm": {"ε1": -6.9, "ε2": 14}, "interband_ε2": {"0.5 eV": 59, "0.75 eV": 35, "1 eV": 31, "1.25 eV": 20, "1.5 eV": 18, "2 eV": 13, "3 eV": 7.1, "5 eV": 7.2}, "plasmonic_quality_−ε1/ε2_at_633_nm": 0.49, "colour_CIELAB": {"L*": 77, "a*": 1, "b*": 23, "C*": 23}, "sunlight_absorbed_by_an_opaque_piece_percent": 43, "daylight_through_a_10_nm_film_percent": 42, "width_of_hyperbolic_range_eV": 0.0, "absorption_of_a_small_sphere_in_water_um2_per_um3": {"400 to 700 nm": 26, "700 to 1350 nm": 6.4}, "mean_interband_ε2_from_800_to_2500_nm": 30}, "ground_state": {"method": "r²SCAN", "program": "dft", "energy_above_hull_meV_per_atom": 86, "magnetic_order": "none"}, "notes_on_the_results": {"notes": ["The free electrons' plasma energy is 4.22 eV (4.4 across c and 3.7 along c). The plasmon is given for light polarised across c, where the crystal conducts best. That polarisation's ε₁ first rises through zero at 2.59 eV, but with an ε₂ of 6.3 that is too damped to count as a plasmon. The lowest zero that is sharp, or has little loss, is the plasmon at 16.30 eV.", "For light polarised across c, the ε₂ of the transitions between bands is already over 1 at 0.3 eV, the lowest energy that is looked at, so no onset is given. A clear window, in which it stays under 1 just above the plasmon, is looked for only where the plasmon lies under 5 eV.", "Between 0.5 and 5 eV, a small sphere of it in water absorbs with its most prominent peak at 2.48 eV, where its cross-section for each volume is 35 μm² per μm³ and ε is −1.1 + 6.6i for the polarisation that absorbs most. By 5 eV that cross-section has risen further, to 44. The sphere's plasmon needs ε₁ near −3.5 and a small ε₂.", "From 7.81 eV to 7.92 eV, ε₁ is negative for one polarisation and positive for another, and that is the widest of several such stretches. But to count as hyperbolic it has to be larger in size than ε₂ in both, and no such range is 0.05 eV wide. Within that stretch it comes nearest at 7.87 eV, where ε is −0.18 + 7.4i across c and 0.21 + 8.0i along c."]}, "run_times": {"this_property": ["r²SCAN single point with independent-particle optics (15 atoms, 7×7×7 k-mesh, 169 bands, k·p interpolation between the k-points): 82 s on 4 vCPUs (AMD EPYC)."]}}